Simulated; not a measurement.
{"formula": "AlSb", "space_group": "F-43m", "property": "spin–orbit splittings at the band edges", "method": {"name": "r²SCAN with spin–orbit coupling", "program": "dft", "known_error": "In our tests on 11 semiconductors with no atom heavier than tellurium, r²SCAN's split-off energies were typically 5% under the measured ones (in Carrier and Wei, arXiv:cond-mat/0403409), while its gaps are usually too narrow, and its spin splittings have had only one test against measurement (Sakano et al., arXiv:1205.3005)."}, "notes": ["The bands, and so the gap, were made self-consistent with spin–orbit coupling, with no atom moved.", "Coordinates of k are in the reciprocal axes of the conventional cell.", "The remaining notes are on the crystal's structure and ground state.", "The gap in r²SCAN+rVV10 is typically 20 to 30% too narrow, by our tests.", "With spin–orbit coupling a gap in r²SCAN+rVV10 is usually too narrow, so it needn't be nearer the real one than the gap without."], "structure": {"cell": {"a": 6.159}, "sites": [["Al", "4a", 0, 0, 0], ["Sb", "4c", 0.25, 0.25, 0.25]], "relaxed_in": "r²SCAN+rVV10", "starting_structure": "a measured one from the Crystallography Open Database"}, "values": {"r²SCAN_gap_without_the_coupling_eV": 1.49, "r²SCAN_gap_with_the_coupling_eV": 1.28, "valence_top_at": "Γ", "conduction_bottom_at": "near k = (0.88, 0, 0)", "valence_split_off_energy_eV": 0.66, "valence_spin_splitting_meV": 0, "conduction_spin_splitting_meV": 1}, "measured": ["The measured band gap is 1.68 eV, at 27 K, taken here to be of the form with space group F-43m (quoted by Camargo-Martínez and Baquero, arXiv:1206.3780, 2012).", "A measured gap includes the effects of vibrations and of spin–orbit coupling, which usually narrow it, and an optical one is lower again by the exciton's binding. Where the gap is indirect, a value that isn't said to be direct or indirect may be the lowest direct gap.", "Measured: band gap 1.58 eV (sphalerite, 300 K, indirect).", "Measured: band gap 1.6 eV.", "Measured: band gap 1.6 eV (300 K)."], "ground_state": {"method": "r²SCAN+rVV10", "program": "dft", "energy_above_hull_meV_per_atom": 0, "magnetic_order": "none"}, "notes_on_the_results": {"notes": ["Without the coupling, the valence edge at Γ is a threefold level. With it, the edge there is fourfold, counting spins, and a twofold level lies 660 meV lower, which is the split-off energy.", "Without the coupling, the conduction edge isn't a threefold level that lies clear of the other bands, so it gets no split-off energy.", "Spins at the valence edge: the band's two branches lie within 1 meV of each other. At Γ the level is fourfold, or nearly, so no one Rashba coefficient describes it.", "Spins at the conduction edge: the band's two branches lie within 1 meV of each other. The edge lies 0.125 Å⁻¹ from X, where time reversal makes them meet, and 20 meV lower than the band there. That is more than the splitting, so the edge has been moved by something else, and no Rashba coefficient describes it."]}, "run_times": {"this_property": ["r²SCAN single point, 2 runs (2 atoms): 1 s (6×6×6 k-mesh) and 1 s (9×9×9 k-mesh) on 4 vCPUs (Intel Xeon).", "r²SCAN single point with band energies, 2 runs (2 atoms, 6×6×6 k-mesh): 2 s (bands at 46 k-points) and 2 s (bands at 19 k-points) on 4 vCPUs (Intel Xeon).", "r²SCAN+SOC single point with band energies (2 atoms, 6×6×6 k-mesh, with a search for the band edges): 8 s on 4 vCPUs (Intel Xeon).", "Together these used 56 vCPU-seconds."]}}